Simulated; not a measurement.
{"formula": "ZrS2IBr", "space_group": "P-1", "property": "relaxed structure and formation energy", "method": {"name": "r²SCAN+rVV10", "program": "dft", "known_error": "On layered crystals in our tests, it missed measured formation enthalpies by 0.08 eV per atom and volumes by 1.9% on average. Its competing phases and elements may have used any of our builds. Put on one zero, their energies agreed within 0.13 meV per atom in nine of ten, but about one magnetic run in fifty ended in another state."}, "notes": ["The values with spin–orbit coupling rest on a further run, with no atom moved. All the others leave it out.", "The hull is built from a list of measured and predicted phases of these elements, in the same method. Most of those were relaxed by a learned potential and then loosely by DFT, which in a few left the potential's cell as it was.", "In our tests the cohesive energies of 22 transition metals missed by 0.4 eV per atom on average, and a compound carries its elements' errors in proportion.", "A label such as S1 counts that element's sites, in the structure's order.", "Our list of phases has no other structure of this formula, so none was compared.", "The gap in r²SCAN+rVV10 is typically 20 to 30% too narrow, by our tests."], "values": {"formation_energy_eV_per_atom": -1.243, "energy_above_hull_meV_per_atom": 8, "cohesive_energy_eV_per_atom": 4.26, "band_gap_eV": 1.56, "gap_is_direct": false, "least_direct_gap_eV": 1.64, "density_g_per_cm3": 4.22, "volume_Å3_per_atom": 28.52, "magnetic_order": "none", "formation_energy_with_spin_orbit_eV_per_atom": -1.238, "band_gap_with_spin_orbit_eV": 1.55, "least_direct_gap_with_spin_orbit_eV": 1.62, "dimensions_of_bonding": 2, "is_polar": false, "nearest_neighbours_Å": {"S–S": 2.06, "Zr–S": 2.59, "Zr–Br": 2.71, "Zr–I": 2.95}, "neighbours": {"Zr": "4 S (1 at 2.59, 2 at 2.60 and 1 at 2.63 Å), 2 Br at 2.71 and 2.81 Å and 2 I at 2.95 and 3.05 Å", "S1": "1 S at 2.06 Å and 2 Zr at 2.60 and 2.63 Å", "S2": "1 S at 2.06 Å and 2 Zr at 2.59 and 2.60 Å", "I": "2 Zr at 2.95 and 3.05 Å (100° apart)", "Br": "2 Zr at 2.71 and 2.81 Å (102° apart)"}, "shortest_distances_of_other_pairs_Å": {"Zr–Zr": 3.38}, "lowest_mixture_of_other_formulas": [{"formula": "ZrS3", "space_group": "P2_1/m", "share_of_atoms": 0.533, "formation_energy_eV_per_atom": -1.439, "structure_is_from": "the Materials Project"}, {"formula": "ZrBr4", "space_group": "P2/c", "share_of_atoms": 0.25, "formation_energy_eV_per_atom": -1.582, "structure_is_by_analogy": true}, {"formula": "I2", "share_of_atoms": 0.133}, {"formula": "ZrI4", "space_group": "P2/c", "share_of_atoms": 0.083, "formation_energy_eV_per_atom": -1.061, "structure_is_from": "the Materials Project"}], "energy_above_that_mixture_meV_per_atom": 8}, "structure": {"cell": {"a": 6.954, "b": 7.011, "c": 7.331, "alpha": 71.03, "beta": 66.93, "gamma": 61.67}, "sites": [["Zr", "2i", 0.2235, 0.1302, 0.5004], ["S", "2i", 0.407, 0.9635, 0.7996], ["S", "2i", 0.4621, 0.237, 0.616], ["I", "2i", 0.1821, 0.5767, 0.2357], ["Br", "2i", 0.0131, 0.8376, 0.7349]], "relaxed_in": "r²SCAN+rVV10", "before_relaxation": {"source": "a calculated one from the Open Quantum Materials Database", "space_group": "P-1", "cell": {"a": 7.006, "b": 7.107, "c": 7.922, "alpha": 69.61, "beta": 69.27, "gamma": 61.34}, "sites": [["Zr", "2i", 0.2221, 0.1316, 0.4998], ["S", "2i", 0.4262, 0.9525, 0.7767], ["S", "2i", 0.4723, 0.2287, 0.6028], ["I", "2i", 0.1617, 0.5862, 0.256], ["Br", "2i", 0.0238, 0.8337, 0.7208]]}}, "notes_on_the_results": {"notes": ["DFT reaches this structure both by itself and after a learned potential has taken the relaxation's first steps. No distortion of lower symmetry was looked for, except any that an order of spins or orbitals brings, so the crystal may be unstable against one.", "Through its 4 S, 2 I and 2 Br, Zr shares a face with 1 Zr, and edges with 2 Zr.", "The strongest bonds, judged by their lengths, form layers, and the shortest contact between those is S–Br at 3.68 Å.", "The formation energy is relative to ω-Zr (lower in r²SCAN+rVV10 than its usual form), orthorhombic S₈, solid I₂ and solid Br₂.", "No moments survive from a start with parallel spins.", "The band gap is indirect, from a point near k = (0.15, 0.4, 0.61) to a point near k = (0.2, 0.26, −0.05). The least direct gap lies at a point near k = (0.25, 0.39, −0.22). Here k is in the reciprocal axes of the conventional cell."]}, "run_times": {"relaxation_and_ground_state": ["The learned potential PET-MAD, first guess at the structure, which DFT may not use (10 atoms): 17 s on 4 vCPUs (AMD EPYC).", "r²SCAN+rVV10 single point, 2 runs (10 atoms, 48 k-points, spin-polarised): 7 to 9 s each on 16 vCPUs (AMD EPYC).", "r²SCAN+rVV10 single point (10 atoms, 3×3×3 k-mesh): 28 s on 4 vCPUs (Intel Xeon).", "r²SCAN+rVV10 relaxation, 4 runs (10 atoms): from 9 s (3×3×3 k-mesh, 5 steps) to 15 s (180 k-points, 2 steps) on 16 vCPUs (AMD EPYC), summing to 46 s.", "r²SCAN+rVV10 single point with band energies, 2 runs (10 atoms, 48 k-points): 6 s (bands at 53 k-points) and 7 s (bands at 156 k-points) on 16 vCPUs (AMD EPYC).", "r²SCAN+rVV10 single point with band energies (10 atoms, 48 k-points, bands at 15 k-points): 11 s on 4 vCPUs (AMD EPYC).", "r²SCAN+rVV10+SOC single point with band energies (10 atoms, 3×3×3 k-mesh, bands at 15 k-points): 10 s on 16 vCPUs (AMD EPYC).", "Together these used 26 vCPU-minutes."]}}